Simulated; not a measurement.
{"formula": "SrZnOSe", "space_group": "P6_3mc", "property": "elastic stiffness", "method": {"name": "r²SCAN, from the stresses under strains of about 1% with the atoms relaxed, at 0 K", "program": "dft", "known_error": "In our tests of r²SCAN on semiconductors and insulators without moments, the bulk modulus was typically 6% from the measured one (167 crystals), and the shear modulus 4%, mostly too high (57)."}, "notes": ["The constants are the independent ones, in Voigt's notation, with x along a and y in the plane of a and b.", "The first three moduli are a polycrystal's, as Hill's means of Reuss's and Voigt's bounds, and they give the sound speeds and the Debye temperature. The hydrostatic bulk modulus is a single crystal's, in the limit of zero pressure. The minimum conductivity is Cahill's estimate of what vibrations alone would carry in the same solid fully disordered, at high temperature, and isn't the crystal's.", "An elastically stable crystal can still have unstable vibrations.", "The remaining notes are on the crystal's structure and ground state.", "The gap in r²SCAN is typically 20 to 30% too narrow, by our tests."], "structure": {"cell": {"a": 4.019, "c": 11.812}, "sites": [["Sr", "2b", "1/3", "2/3", 0], ["Zn", "2a", 0, 0, 0.2188], ["O", "2a", 0, 0, 0.059], ["Se", "2b", "1/3", "2/3", 0.298]], "relaxed_in": "r²SCAN", "starting_structure": "a calculated one, made by putting other elements into a structure from the Materials Project or the Crystallography Open Database and relaxing it with the learned potential PET-OMat"}, "values": {"bulk_modulus_GPa": 62.5, "shear_modulus_GPa": 30.8, "young_modulus_GPa": 79.4, "poisson_ratio": 0.29, "elastically_stable": true, "elastic_constants_GPa": {"C11": 113, "C12": 51.0, "C13": 38.8, "C33": 87.0, "C44": 30.9}, "density_g_per_cm3": 4.98, "hydrostatic_bulk_modulus_GPa": 61.6, "bulk_modulus_bounds_GPa": [61.6, 63.4], "shear_modulus_bounds_GPa": [30.7, 30.9], "universal_anisotropy_index": 0.06, "bulk_over_shear_modulus": 2.03, "young_moduli_along_x_y_z_GPa": [84.2, 84.2, 68.7], "linear_compressibilities_along_x_y_z_per_TPa": [4.27, 4.27, 7.68], "longitudinal_sound_speed_km_per_s": 4.56, "transverse_sound_speed_km_per_s": 2.49, "mean_sound_speed_km_per_s": 2.77, "debye_temperature_K": 301, "minimum_lattice_thermal_conductivity_W_per_m_K": 0.7}, "ground_state": {"method": "r²SCAN", "program": "dft", "energy_above_hull_meV_per_atom": 0, "magnetic_order": "none"}, "run_times": {"this_property": ["r²SCAN relaxation in a fixed cell for the elastic constants, 2 runs (8 atoms, 147 k-points, 4 steps): 21 to 22 s each on 4 vCPUs (AMD EPYC).", "r²SCAN relaxation in a fixed cell for the elastic constants, 2 runs (8 atoms, 147 k-points, 4 steps): 11 to 14 s each on 16 vCPUs (AMD EPYC).", "Together these used 9.5 vCPU-minutes."]}}